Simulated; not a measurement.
{"formula": "Gd3ZnAlS7", "space_group": "P6_3", "property": "surface energy and band edges", "of": {"face": "(1 0 -1 1)", "terminations": ["S, with S at 0.18 Å and S at 0.92 Å beneath it as cut", "S, with Gd at 0.36 Å beneath it as cut"]}, "method": {"name": "r²SCAN on a slab", "program": "dft"}, "notes": ["The cut isn't flat, but goes round some atoms.", "The cut breaks 9.7 Gd–S (2.78 to 3.05 Å) and 1.0 Al–S (2.25 Å) bonds per nm², for the two new faces together.", "The slab's two sides differ, so its energy and stress are their means, and any pair of numbers is in the order of the terminations.", "The slab is bare and stoichiometric. A learned potential (PET-OMat, with Tb for Gd) chose its cut.", "The remaining notes are on the crystal's structure and ground state.", "The gap in r²SCAN is typically 20 to 30% too narrow, by our tests.", "r²SCAN can choose the wrong magnetic order, or give one to a crystal that really has none."], "caution": "Some of these results are doubtful; see the notes after them.", "values": {"mean_surface_energy_J_per_m2": null, "ionisation_energy_eV": null, "electron_affinity_eV": null}, "structure": {"cell": {"a": 9.785, "c": 6.21}, "sites": [["Gd", "6c", 0.1524, 0.3792, 0], ["Zn", "2a", 0, 0, 0.1602], ["Al", "2b", "1/3", "2/3", 0.4224], ["S", "2b", "1/3", "2/3", 0.7843], ["S", "6c", 0.0948, 0.572, 0.2686], ["S", "6c", 0.1099, 0.2561, 0.5795]], "relaxed_in": "r²SCAN", "starting_structure": "a calculated one from the Materials Project", "slab": {"atoms": 96, "thickness_A": 20.0, "surface_cell": {"a": 9.79, "b": 11.59, "gamma": 65.0}}}, "ground_state": {"method": "r²SCAN", "program": "dft", "energy_above_hull_meV_per_atom": 41, "magnetic_order": "antiferromagnetic", "kind_of_order_is_decided_in_this_method": false}, "notes_on_the_results": {"notes": ["As cut, the slab has an electric field inside, from a polar cut or from charge that passes between its sides, and it wasn't relaxed. Another termination of this face needn't have one. Such a field tilts a slab's levels, and makes its energy depend on its thickness. So its figures are unreliable, and none is given as a value.", "The remaining notes are on the crystal's structure and ground state.", "The crystal's relaxation moved far from the starting structure.", "The magnetic order is undecided, since the lowest states are too close to rank with confidence."], "on_the_method": {"known_error": "None applies, since it gives no value."}}, "run_times": {"this_property": ["The learned potential PET-OMat, first guess at the structure, which DFT may not use (24 atoms): 8 s on 4 vCPUs (AMD EPYC).", "The learned potential PET-OMat, screening and relaxations of candidate slabs, 5 runs: from 73 s (at most 96 atoms, 1 face) to 8.1 min (at most 96 atoms, 12 faces) on 16 vCPUs (AMD EPYC), summing to 19 min.", "r²SCAN relaxation in a fixed cell, 6 runs (spin-polarised, cell with vacuum): from 53 s (48 atoms, 6 k-points, 6 steps) to 8.3 min (120 atoms, 3 k-points, 11 steps) on 16 vCPUs (AMD EPYC), summing to 19 min.", "r²SCAN relaxation in a fixed cell, 2 runs (12 k-points, spin-polarised, cell with vacuum): 6.4 min (96 atoms, 6 steps) and 29 min (144 atoms, 10 steps) on 32 vCPUs (AMD EPYC).", "r²SCAN single point, 17 runs (spin-polarised): from 22 s (24 atoms, 36 k-points) to 12 min (144 atoms, 6 k-points, cell with vacuum) on 16 vCPUs, summing to 50 min.", "r²SCAN single point, 5 runs (spin-polarised): from 4.7 min (48 atoms, 264 k-points) to 40 min (144 atoms, 24 k-points, cell with vacuum) on 32 vCPUs, summing to 89 min.", "r²SCAN single point with band energies, 3 runs (spin-polarised): from 28 s (24 atoms, 36 k-points, bands at 1 k-point) to 12 min (120 atoms, 8 k-points, bands at 17 k-points, cell with vacuum) on 16 vCPUs (AMD EPYC), summing to 16 min.", "r²SCAN single point with band energies (144 atoms, 24 k-points, bands at 14 k-points, spin-polarised, cell with vacuum): 44 min on 32 vCPUs (Intel Xeon).", "HSE06 single point with band energies (24 atoms, 16 k-points, bands at 4 k-points, spin-polarised): 1.9 min on 32 vCPUs (AMD EPYC).", "HSE06 single point (48 atoms, 4 k-points, spin-polarised, cell with vacuum): 2.2 min on 16 vCPUs (AMD EPYC).", "Together these used 119 vCPU-hours.", "These runs were for 6 cuts of its faces together."]}}